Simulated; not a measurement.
{"formula": "LaMg3Si2", "space_group": "C2/m", "property": "relaxed structure and formation energy", "method": {"name": "r²SCAN", "program": "dft", "known_error": "On alloys and other crystals with few anions or none in our tests, it missed measured formation enthalpies by 0.05 eV per atom and volumes by 1.5% on average. Its competing phases and elements may have used any of our builds. Put on one zero, their energies agreed within 0.13 meV per atom in nine of ten, but about one magnetic run in fifty ended in another state."}, "notes": ["A learned potential took the relaxation's first steps, and DFT finished it. No distortion of lower symmetry was looked for, except any that an order of spins or orbitals brings, so the crystal may be unstable against one.", "The hull is built from a list of measured and predicted phases of these elements, in the same method. Most of those were relaxed by a learned potential and then loosely by DFT, which in a few left the potential's cell as it was.", "The states at the Fermi level are averaged over about 0.1 eV.", "A label such as La1 counts that element's sites, in the structure's order.", "The formation energy is relative to double hcp La, hcp Mg and diamond Si.", "Our list of phases has no other structure of this formula, so none was compared."], "structure": {"cell": {"a": 17.764, "b": 4.291, "c": 10.671, "beta": 104.08}, "sites": [["La", "2a", 0, 0, 0], ["La", "4i", 0.1525, 0, 0.701], ["Mg", "2d", 0, 0.5, 0.5], ["Mg", "4i", 0.0418, 0, 0.3462], ["Mg", "4i", 0.213, 0, 0.3982], ["Mg", "4i", 0.3231, 0, 0.0231], ["Mg", "4i", 0.3778, 0, 0.7837], ["Si", "4i", 0.1992, 0, 0.1412], ["Si", "4i", 0.357, 0, 0.5253], ["Si", "4i", 0.4614, 0, 0.2045]], "relaxed_in": "r²SCAN", "before_relaxation": {"source": "a calculated one from the Alexandria database", "space_group": "C2/m", "cell": {"a": 17.8, "b": 4.299, "c": 10.657, "beta": 104.12}, "sites": [["La", "2a", 0, 0, 0], ["La", "4i", 0.1525, 0, 0.7016], ["Mg", "2d", 0, 0.5, 0.5], ["Mg", "4i", 0.0416, 0, 0.3466], ["Mg", "4i", 0.2132, 0, 0.3987], ["Mg", "4i", 0.323, 0, 0.0245], ["Mg", "4i", 0.3777, 0, 0.7845], ["Si", "4i", 0.1989, 0, 0.1408], ["Si", "4i", 0.3575, 0, 0.5247], ["Si", "4i", 0.4618, 0, 0.205]]}}, "values": {"formation_energy_eV_per_atom": -0.392, "energy_above_hull_meV_per_atom": 47, "cohesive_energy_eV_per_atom": 3.46, "band_gap_eV": 0.0, "states_at_fermi_level_per_eV_per_atom": 0.26, "unenhanced_sommerfeld_coefficient_mJ_per_K2_per_mol_of_atoms": 0.61, "density_g_per_cm3": 3.38, "volume_Å3_per_atom": 21.91, "magnetic_order": "none", "dimensions_of_bonding": 3, "is_polar": false, "nearest_neighbours_Å": {"Mg–Si": 2.59, "La–Si": 3.2}, "neighbours": {"La1": "6 Si (4 at 3.25 and 2 at 3.49 Å) and 6 Mg (4 at 3.49 and 2 at 3.59 Å)", "La2": "6 Si (2 at 3.20, 2 at 3.27 and 2 at 3.50 Å) and 8 Mg at 3.36 to 3.70 Å", "Mg1": "4 Si (2 at 2.62 and 2 at 3.06 Å), 4 Mg at 2.90 Å and 4 La at 3.70 Å", "Mg2": "4 Si (2 at 2.81 and 2 at 2.92 Å), 5 Mg (2 at 2.90, 1 at 2.96 and 2 at 3.09 Å) and 2 La at 3.36 and 3.59 Å", "Mg3": "4 Si (1 at 2.59, 1 at 2.69 and 2 at 2.70 Å), 5 Mg (1 at 2.96, 2 at 3.07 and 2 at 3.11 Å) and 3 La (2 at 3.56 and 1 at 3.65 Å)", "Mg4": "4 Si (1 at 2.73, 2 at 2.74 and 1 at 2.79 Å), 3 Mg (1 at 2.95 and 2 at 3.31 Å) and 2 La at 3.58 Å", "Mg5": "4 Si (1 at 2.69, 2 at 2.77 and 1 at 2.83 Å), 5 Mg (1 at 2.95, 2 at 3.07 and 2 at 3.09 Å) and 2 La at 3.49 Å", "Si1": "6 Mg at 2.69 to 2.79 Å and 3 La (1 at 3.49 and 2 at 3.50 Å)", "Si2": "7 Mg at 2.59 to 2.92 Å and 2 La at 3.20 Å", "Si3": "5 Mg at 2.73 to 3.06 Å and 4 La (2 at 3.25 and 2 at 3.27 Å)"}, "shortest_distances_of_other_pairs_Å": {"Si–Si": 3.77}, "lowest_mixture_of_other_formulas": [{"formula": "LaMg2Si2", "space_group": "P4/mmm", "share_of_atoms": 0.833, "formation_energy_eV_per_atom": -0.527, "structure_is_from": "the Materials Project"}, {"formula": "Mg", "share_of_atoms": 0.167}], "energy_above_that_mixture_meV_per_atom": 47}, "notes_on_the_results": {"notes": ["No lower state came from starting with parallel or opposed spins. The first, coarse run had moments, which died in the relaxation."]}, "run_times": {"relaxation_and_ground_state": ["The learned potential PET-MAD, first guess at the structure, which DFT may not use (18 atoms): 14 s on 4 vCPUs (AMD EPYC).", "r²SCAN single point (18 atoms, 24 k-points, spin-polarised): 24 s on 4 vCPUs (AMD EPYC).", "r²SCAN single point, 12 runs: from 8 s (18 atoms, 96 k-points, light settings) to 29 s (36 atoms, 48 k-points, spin-polarised, light settings) on 16 vCPUs (AMD EPYC), summing to 3.3 min.", "r²SCAN relaxation, 2 runs (18 atoms, 120 k-points, spin-polarised, 5 steps): 37 to 40 s each on 16 vCPUs (AMD EPYC).", "r²SCAN single point with band energies (18 atoms, 120 k-points, bands at 168 k-points): 21 s on 16 vCPUs (AMD EPYC).", "Together these used 82 vCPU-minutes."]}}